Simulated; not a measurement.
{"formula": "La3Rh3Sn", "space_group": "Cmcm", "property": "orbital make-up of the electronic states", "method": {"name": "r²SCAN, with Löwdin's projections of the states", "program": "our DFT code", "known_error": "In our tests on 61 crystals, our DFT code and VASP agreed within 0.05 eV on a centre and 1 point on a share nine times in ten, but another choice of orbitals often changes a share by 10 to 60% of itself, and typically moves a centre by 0.1 eV, or by 0.3 for an early metal's d and 0.7 for a metal's p."}, "notes": ["Our DFT code projects the states on free atoms' orbitals, made orthogonal by Löwdin's method, and our own script averages over energy, so counts and shares are approximate.", "A shell's centre is the mean energy of the middle 80% of its filled states, over all its element's atoms, and its marks are the means around their 10% and 90% points. Its count includes its share of the bonds, so a formally empty shell has one too.", "Energies are from the Fermi level, and states are counted down to −12 eV, or −17 for La 5d, Sn 5s and Sn 5p. A shell may have gaps between its marks, so its centre is a mean and needn't be a level. Weight in a distant band can pull a mark far out, and the centre too.", "Densities of states are of both spins, and are converged to about 5%, except beside narrow peaks and in dips. Those at the Fermi level are averaged over about 0.1 eV, so beside a steep edge they take in its tail.", "The rest of the states lies in shells that aren't named, such as most elements' outer s, or in no orbital, as between the atoms. Most metals' empty p shells aren't projected on, so their neighbours' counts and shares take in part of that weight.", "The d shell of La is wide enough to take in part of the neighbours' states, so its weight in the filled states and at the Fermi level can be too high.", "The f shell of La is empty in the free atom, so its count is mixed in from other states, and its weight in the filled states and at the Fermi level depends much on the projection.", "These states are calculated without spin–orbit coupling, which would split Sn 5p."], "structure": {"cell": {"a": 4.567, "b": 10.435, "c": 13.839}, "sites": [["La", "4c", 0, 0.0127, 0.25], ["La", "8f", 0, 0.2973, 0.1032], ["Rh", "4c", 0, 0.7468, 0.25], ["Rh", "8f", 0, 0.4132, 0.5899], ["Sn", "4a", 0, 0, 0]], "relaxed_in": "r²SCAN", "starting_structure": "a calculated one from the Alexandria database"}, "values": {"filled_shells": {"La 5d": {"electrons_per_atom": 2.1, "centre_eV": -2.2, "lower_mark_eV": -4.6, "upper_mark_eV": -0.3}, "La 4f": {"electrons_per_atom": 0.2, "centre_eV": -1.81, "lower_mark_eV": -3.2, "upper_mark_eV": -0.3}, "Rh 4d": {"electrons_per_atom": 8.4, "centre_eV": -2.32, "lower_mark_eV": -3.4, "upper_mark_eV": -1.1}, "Sn 5s": {"electrons_per_atom": 1.3, "centre_eV": -7.87, "lower_mark_eV": -8.2, "upper_mark_eV": -4.4}, "Sn 5p": {"electrons_per_atom": 2.7, "centre_eV": -2.67, "lower_mark_eV": -4.3, "upper_mark_eV": -0.4}}, "states_at_the_fermi_level_per_eV_per_atom": 0.84, "mean_states_per_eV_per_atom_in_ranges_from_the_fermi_level": {"−1.5 to 0 eV": 0.84, "−0.3 to 0 eV": 0.8, "0 to 0.3 eV": 0.81, "0 to 1.5 eV": 0.79}, "shares_at_the_fermi_level_percent": {"La 5d": 42, "Rh 4d": 27, "Sn 5p": 12, "La 4f": 4, "the rest": 14}, "states_at_the_fermi_level_per_eV_per_atom_of_its_element": {"La 5d": 0.82, "La 4f": 0.087, "Rh 4d": 0.52, "Sn 5s": 0.029, "Sn 5p": 0.72}}, "ground_state": {"method": "r²SCAN", "program": "our DFT code", "energy_above_hull_meV_per_atom": 69, "magnetic_order": "none"}, "notes_on_the_results": {"notes": ["Within 1.5 eV of the Fermi level the density of states, per eV and atom and averaged over about 0.1 eV, is highest (1.57) at −1.35 eV. Within 1.5 eV of the Fermi level it is lowest (0.48) at −0.50 eV."]}, "run_times": {"this_property": ["Our DFT code, r²SCAN single point with density of states (14 atoms, 243 k-points, 1,280-point k-mesh for the density of states): 66 s on 16 vCPUs (AMD EPYC)."]}}